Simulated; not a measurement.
{"formula": "C8H8CdN4S2", "space_group": "C2/c", "property": "spin–orbit splittings at the band edges", "method": {"name": "r²SCAN with spin–orbit coupling", "program": "dft", "known_error": "In our tests on 11 semiconductors with no atom heavier than tellurium, r²SCAN's split-off energies were typically 5% under the measured ones (in Carrier and Wei, arXiv:cond-mat/0403409), while its gaps are usually too narrow, and its spin splittings have had only one test against measurement (Sakano et al., arXiv:1205.3005)."}, "notes": ["The bands, and so the gap, were made self-consistent with spin–orbit coupling, with no atom moved.", "The crystal has an inversion, which with time reversal keeps every level twofold, so no band's spins are split.", "Coordinates of k are in the reciprocal axes of the conventional cell.", "The remaining notes are on the crystal's structure and ground state.", "The gap in r²SCAN+rVV10 is typically 20 to 30% too narrow, by our tests."], "values": {"r²SCAN_gap_without_the_coupling_eV": 3.63, "r²SCAN_gap_with_the_coupling_eV": 3.63, "valence_top_at": "near k = (0, 0.83, 0)", "conduction_bottom_at": "zone-boundary point k = (0, 1, 0)", "valence_spin_splitting_meV": 0, "valence_spin_splitting_coefficient_α_eV_Å": 0, "conduction_spin_splitting_meV": 0, "conduction_spin_splitting_coefficient_α_eV_Å": 0}, "structure": {"cell": {"a": 10.548, "b": 12.759, "c": 8.339, "beta": 104.73}, "sites": [["Cd", "4e", 0, 0.2109, 0.25], ["C", "4e", 0, 0.5774, 0.25], ["C", "4e", 0, 0.7951, 0.25], ["C", "8f", 0.0597, 0.2597, 0.8937], ["C", "8f", 0.0596, 0.369, 0.8945], ["C", "8f", 0.2311, 0.3813, 0.4633], ["N", "8f", 0.1156, 0.204, 0.042], ["N", "8f", 0.1539, 0.3344, 0.3633], ["H", "4e", 0, 0.4926, 0.25], ["H", "4e", 0, 0.8801, 0.25], ["H", "8f", 0.1047, 0.4111, 1.0077], ["H", "8f", 0.1349, 0.1275, 0.0218], ["H", "8f", 0.1986, 0.2382, 0.1113], ["S", "8f", 0.1631, 0.0513, 0.3978]], "relaxed_in": "r²SCAN+rVV10", "starting_structure": "a measured one from the Crystallography Open Database"}, "ground_state": {"method": "r²SCAN+rVV10", "program": "dft", "energy_above_hull_meV_per_atom": 189, "magnetic_order": "none"}, "notes_on_the_results": {"notes": ["Without the coupling, neither edge is a threefold level that lies clear of the other bands, so no split-off energy is given."]}, "run_times": {"this_property": ["r²SCAN single point, 2 runs (46 atoms): 11 s (24 k-points) and 15 s (84 k-points) on 16 vCPUs (AMD EPYC).", "r²SCAN single point with band energies, 2 runs (46 atoms, 24 k-points): 11 s (bands at 5 k-points) and 22 s (bands at 50 k-points) on 16 vCPUs (AMD EPYC).", "r²SCAN+SOC single point with band energies (46 atoms, 24 k-points, with a search for the band edges over many further k-points): 27 s on 16 vCPUs (AMD EPYC).", "Together these used 23 vCPU-minutes."]}}